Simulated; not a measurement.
{"formula": "ZnS2", "space_group": "Pa-3", "property": "an insulator's quasiparticle gap, as photoemission measures it", "method": {"name": "G₀W₀, starting from the crystal as relaxed in r²SCAN", "program": "dft", "settings": {"start": "r²SCAN"}, "as_run": ["G₀W₀ from r²SCAN, by the DFT code, on the structure that r²SCAN relaxed in the DFT code, with the screening's full dependence on frequency and without spin–orbit coupling or phonons."], "by_quantity": ["band gap, least direct gap: G₀W₀ from r²SCAN"], "in_general": "One step of many-body perturbation theory corrects a starting functional's band edges for screened exchange and correlation. Excitons, phonons and spin–orbit coupling, which usually lower absorption edges, are left out. Started from r²SCAN it averaged 0.1 eV above 24 simple solids' measured gaps, and started from HSE06 0.3, scattering by 0.2. From r²SCAN, shallow filled d levels left gaps too narrow, by 1.4 eV in CuCl and 0.5 in ZnO, probably partly because our basis is incomplete. The DFT code calculates the quasiparticle levels. Our own scripts extrapolate them in plane waves and k-points, interpolate the corrections onto the crystal's denser bands, and for heavy atoms may estimate spin–orbit coupling from its effect in r²SCAN."}, "notes": ["G₀W₀ from r²SCAN, by the DFT code, on the structure that r²SCAN relaxed in the DFT code, with the screening's full dependence on frequency and without spin–orbit coupling or phonons."], "caution": "Some of these results are doubtful; see the notes after them.", "values": {"band_gap_by_G₀W₀_from_r²SCAN_in_eV": 2.71, "least_direct_gap_by_G₀W₀_from_r²SCAN_in_eV": 3.1, "excess_of_the_least_direct_gap_over_the_band_gap_by_G₀W₀_from_r²SCAN_in_eV": 0.38}, "structure": {"cell": {"a": 5.949}, "sites": [["Zn", "4a", 0, 0, 0], ["S", "8c", 0.3994, 0.3994, 0.3994]], "relaxed_in": "r²SCAN", "starting_structure": "a calculated one from the Materials Project"}, "notes_on_the_results": {"notes": ["Band gap by G₀W₀: 2.71 eV, indirect, from Γ to a point near k = (0.23, 0.23, 0.23). The least direct gap is 3.10 eV, at Γ. Here k is in the reciprocal axes of the conventional cell.", "In r²SCAN, G₀W₀'s two edge states lie 1.81 eV apart. With bare exact exchange in place of r²SCAN's exchange and correlation they would lie 9.0 eV apart, so screening takes back 6.2 eV. The quasiparticles' weights Z are 0.78 at the top and 0.78 at the bottom.", "Convergence: 32 k-points, with the screening and the empty bands cut off at 100 eV, give an unconverged 2.67 eV. Extrapolating the mesh, from 16 and 32 points, changes that by +0.02 eV. Extrapolating the basis, by runs with harder PAW files and cutoffs of up to 260 eV on a coarser mesh, and by a remainder that is fitted to higher cutoffs in small cells, changes it by +0.03 eV. An edge lies between the mesh's points, where the correction is interpolated. The numerical error is about ±0.07 eV, mostly from the basis.", "Spin–orbit coupling changes r²SCAN's gap by under 0.02 eV."], "on_the_method": {"caveats": ["An edge lies between the mesh's points, where the correction is interpolated. The numerical error is about ±0.07 eV, mostly from the basis."], "uncertainty_of_the_calculation": {"band gap": "0.07 eV"}}}, "run_times": {"this_calculation": ["G₀W₀@r²SCAN quasiparticle energies with their ground state, 6 runs (12 atoms): from 7 s (4 k-points, 578 bands, 105 eV screening cutoff) to 49 s (4 k-points, 2,068 bands, 260 eV screening cutoff) on 4 vCPUs, summing to 2.0 min.", "r²SCAN single point with band energies, 2 runs (12 atoms, 54 k-points): 3 s (bands at 3 k-points) and 3 s (bands at 2 k-points) on 4 vCPUs (AMD EPYC).", "r²SCAN+SOC single point with band energies (12 atoms, 54 k-points, with a search for the band edges over many further k-points): 6 s on 16 vCPUs (AMD EPYC).", "Together these used 10 vCPU-minutes."]}}